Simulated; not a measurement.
{"formula": "GeS", "space_group": "Amm2", "property": "electric field gradients and quadrupole couplings", "method": {"name": "r²SCAN+rVV10", "program": "dft", "known_error": "In our tests on 74 crystals, 83 quadrupole couplings of various elements lay typically 10% from the measured ones, and within 25% four times in five, though small ones can be far off."}, "notes": ["The gradients are for atoms at rest. Vzz is the tensor's principal value of largest size. A coupling is the size of eQVzz/h, for the isotope's tabulated quadrupole moment Q (Stone, IAEA, INDC(NDS)-0833, 2021). A site's number counts its element's sites in the structure's order."], "caution": "Some of these results are doubtful; see the notes after them.", "values": {"sites": {"Ge1": {"Vzz_1e21_V_per_m2": -6.61, "asymmetry": 0.37, "isotope": "73Ge", "quadrupole_coupling_size_MHz": 31.3, "highest_NQR_line_MHz": 5.16}, "Ge2": {"Vzz_1e21_V_per_m2": 11.4, "asymmetry": 0.72, "isotope": "73Ge", "quadrupole_coupling_size_MHz": 54.2, "highest_NQR_line_MHz": 8.64}, "S1": {"Vzz_1e21_V_per_m2": -3.68, "asymmetry": 0.88, "Vzz_axis": "along c", "isotope": "33S", "quadrupole_coupling_size_MHz": 6.18, "highest_NQR_line_MHz": 3.47}, "S2": {"Vzz_1e21_V_per_m2": -5.3, "asymmetry": 0.72, "Vzz_axis": "at 76° to its shortest bond (to Ge)", "isotope": "33S", "quadrupole_coupling_size_MHz": 8.89, "highest_NQR_line_MHz": 4.82}}}, "structure": {"cell": {"a": 3.581, "b": 8.841, "c": 8.095}, "sites": [["Ge", "2a", 0, 0, 0], ["Ge", "4e", 0.5, 0.2109, 0.2693], ["S", "2b", 0.5, 0, 0.7946], ["S", "4d", 0, 0.2028, 0.4614]], "relaxed_in": "r²SCAN+rVV10", "starting_structure": "a calculated one from the Alexandria database"}, "ground_state": {"method": "r²SCAN+rVV10", "program": "dft", "energy_above_hull_meV_per_atom": 115, "magnetic_order": "none"}, "notes_on_the_results": {"notes": ["By Löwdin's projections, S1's p orbital along the axis of Vzz holds 1.54 electrons, and the two across it 1.43 each on average; S2's p orbital along the axis of Vzz holds 1.61 electrons, and the two across it 1.42 each on average. These counts move charge from anions to cations, so they compare only between sites with like neighbours, and to about 0.03 electron. In our tests an imbalance of under 0.2 electron followed the gradient poorly.", "At Ge1 and Ge2, a coarser mesh of k-points may change the gradient by up to a quarter, or by 0.04 × 10²¹ V/m² where it is small.", "Where the asymmetry is near 1, Vzz's sign and axis say little.", "The remaining notes are on the crystal's structure and ground state.", "Another structure of this formula, a measured one (COD 2107064) in space group Pnma, whose strongest bonds, judged by their lengths, form layers, lies 95 meV per atom below the crystal."]}, "run_times": {"this_property": ["r²SCAN+rVV10 single point with electric field gradients, 2 runs (6 atoms): 11 s (1,408 k-points) and 22 s (3,000 k-points) on 16 vCPUs (AMD EPYC).", "r²SCAN+rVV10 single point (6 atoms, 640 k-points): 33 s on 4 vCPUs (Intel Xeon).", "Together these used 11 vCPU-minutes."]}}